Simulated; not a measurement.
{"formula": "Ba2SiSe4", "space_group": "P2_1/m", "property": "electric field gradients and quadrupole couplings", "method": {"name": "r²SCAN+rVV10", "program": "dft", "known_error": "In our tests on 74 crystals, 83 quadrupole couplings of various elements lay typically 10% from the measured ones, and within 25% four times in five, though small ones can be far off."}, "notes": ["The gradients are for atoms at rest. Vzz is the tensor's principal value of largest size. A coupling is the size of eQVzz/h, for the isotope's tabulated quadrupole moment Q (Stone, IAEA, INDC(NDS)-0833, 2021). A site's number counts its element's sites in the structure's order.", "The remaining notes are on the crystal's structure and ground state.", "The gap in r²SCAN+rVV10 is typically 20 to 30% too narrow, by our tests."], "caution": "Some of these results are doubtful; see the notes after them.", "structure": {"cell": {"a": 6.876, "b": 7.034, "c": 9.194, "beta": 109.22}, "sites": [["Ba", "2e", 0.2087, 0.25, 0.0415], ["Ba", "2e", 0.2951, 0.25, 0.5808], ["Si", "2e", 0.8004, 0.25, 0.2146], ["Se", "2e", 0.589, 0.25, 0.3596], ["Se", "2e", 0.6444, 0.25, 0.9534], ["Se", "4f", 0.011, 0.5051, 0.2768]], "relaxed_in": "r²SCAN+rVV10", "starting_structure": "a calculated one from the Materials Project"}, "values": {"sites": {"Ba1": {"Vzz_1e21_V_per_m2": -7.14, "asymmetry": 0.27, "Vzz_axis": "at 20° to its shortest bond (to Se)", "isotope": "137Ba", "quadrupole_coupling_size_MHz": 40.7, "highest_NQR_line_MHz": 20.6}, "Ba2": {"Vzz_1e21_V_per_m2": 4.03, "asymmetry": 0.01, "Vzz_axis": "at 65° to its shortest bond (to Se)", "isotope": "137Ba", "quadrupole_coupling_size_MHz": 23.0, "highest_NQR_line_MHz": 11.5}, "Si": {"Vzz_1e21_V_per_m2": -0.6, "asymmetry": 0.9}, "Se1": {"Vzz_1e21_V_per_m2": 25.7, "asymmetry": 0.3}, "Se2": {"Vzz_1e21_V_per_m2": 25.6, "asymmetry": 0.13}, "Se3": {"Vzz_1e21_V_per_m2": 23.8, "asymmetry": 0.07}}}, "ground_state": {"method": "r²SCAN+rVV10", "program": "dft", "energy_above_hull_meV_per_atom": 0, "magnetic_order": "none"}, "notes_on_the_results": {"notes": ["Where the asymmetry is near 1, Vzz's sign and axis say little.", "The remaining notes are on the crystal's structure and ground state.", "Learned potentials relaxed some other structures of this formula and put them higher, and DFT didn't calculate them, so one may still be lower."]}, "run_times": {"this_property": ["r²SCAN+rVV10 single point with electric field gradients (14 atoms, 96 k-points): 12 s on 16 vCPUs (Intel Xeon)."]}}